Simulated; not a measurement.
{"fragment": "SiCl3CH3", "formula": "SiCH3Cl3", "face": "tetragonal WSi₂(112)", "about": "Part of a network of reactions for the thermal atomic layer deposition of WSi2 on itself. The slab was cut from the crystal at rev-vdW-DF2's lattice (a = 3.226, c = 7.858 Å), and is 8.4 Å thick, with its lowest 57% of atoms held and Si outermost. In rev-vdW-DF2 it had the lowest surface energy of 19 endings of 9 low-index faces that aren't polar, each in its smallest cell, at chemical potentials midway between those of the film's equilibria with its two neighbouring solids. In rev-vdW-DF2's tests of this slab with Cl, CO and an adatom, a finer k-mesh than the energies' moved an energy of adsorption by up to 0.005 eV (0.3%), a wider cell (where the site was the same) by 0.04 eV (2.4%), and more held layers by 0.09 eV (5.5%), where the percentages are of those energies' mean size. Its outer atoms shift off their symmetric places, in patterns that lie within 0.02 eV a cell of one another. The film is taken to be this form of the crystal, though it may grow in another, or be amorphous.", "method": "Plane-wave PAW DFT. rev-vdW-DF2 made the structures and vibrations, from starts that learned potentials proposed, and r²SCAN+rVV10, optB88-vdW and RPBE are single points on those structures. optB88-vdW is close kin to rev-vdW-DF2, so their agreement shows little, and RPBE has no dispersion, so it binds large fragments too weakly. A star marks what is adsorbed. Each fragment is alone in its cell on a clean face, where a film that grows is crowded and rough. Energies are electronic, with no zero-point energy unless they say so. The slab is W24Si60, with its lowest 48 atoms held, in a cell of 1.24 nm² by 27.5 Å, with a dipole correction. Its k-mesh is 2×2 shifted for structures and 3×3 for energies, which are extrapolated from a Gaussian smearing of 0.2 eV. Each energy had a search for lower electronic states. rev-vdW-DF2's also tested for a magnet, and the other methods have spin only where it found one. Free molecules and solids were relaxed in rev-vdW-DF2 too, in cells and meshes of their own, and each method has one cutoff for them and the slab. Atoms count as bonded within 1.22 times the sum of their covalent radii plus 0.1 Å, and hollows of different stacking aren't told apart. Wavenumbers are with the slab held still, so by the reduced mass the stretch of a bond to one of its atoms is too low, by up to about half where that atom is much the lighter.", "search": "The learned potential PET-MAD relaxed 112 starts, which were made by bringing the free molecule down onto the face, so a form that lies behind a barrier isn't among them. It then tried 96 changes to the lowest. Another learned potential relaxed 144 more starts. DFT relaxed 5 of the proposed structures.", "known_errors": ["Against 9 binding energies of H, O and small molecules on Ru, Rh and Ir, derived from measurements, the mean absolute error was 0.33 eV (29% of the mean size) in rev-vdW-DF2, 0.49 (43%) in r²SCAN+rVV10, 0.33 (29%) in optB88-vdW and 0.29 (25%) in RPBE. In rev-vdW-DF2, all of them were too strong. RPBE's error is mostly that of NH₃ and two alkanes, which it binds too weakly or not at all. In rev-vdW-DF2, 7 differences between them of over 0.2 eV (0.61 on average) were 25% off, and 100% had the right sign. So rev-vdW-DF2 missed our pass mark (0.2 eV and 25%, with differences under 50% off and 85% right in sign). Trends between faces are barely tested. No measured case had a halogen, a precursor or a large ligand, or was on Mo or a compound.", "A random 75 early fragments were searched again, about three times as hard and from another seed. In rev-vdW-DF2 that found a state over 0.1 eV lower (3% of a mean formation energy) in 6 of them, by at most 0.8 eV. The larger ones among them had had about 50 to 65 starts on PET-MAD, where later ones have 112."], "adsorption_energy_eV": {"reaction": "SiCl3CH3(g) → SiCl3CH3*", "rev-vdW-DF2": -0.44, "r²SCAN+rVV10": -0.46, "optB88-vdW": -0.54, "RPBE": 0.22, "range": "0.76 eV, 183% of their mean size (0.10 eV without RPBE)", "signs": "differ, but only by RPBE's"}, "formation_energy_eV": {"reaction": "CH4(g) + SiH4(g) + 3 HCl(g) → SiCl3CH3* + 4 H2(g)", "rev-vdW-DF2": -2.82, "r²SCAN+rVV10": -2.95, "optB88-vdW": -3.0, "RPBE": -1.74, "range": "1.26 eV, 48% of their mean size (0.18 eV without RPBE)", "signs": "agree"}, "desorption": {"about": "Whole, by detailed balance with an ideal gas, assuming that every collision sticks with no barrier, on 15 sites a nm². It may react sooner. The adsorbate's atoms vibrate harmonically on a rigid slab, with imaginary modes and those under 50 cm⁻¹ raised to that, which understates the entropy of what is loosely bound.", "°C": [200, 300, 400], "rev-vdW-DF2_zero_point_change_on_adsorbing_eV": 0.01, "free_energy_of_adsorption_at_10_Pa_eV": {"rev-vdW-DF2": [0.77, 1.01, 1.24], "r²SCAN+rVV10": [0.75, 0.99, 1.22], "optB88-vdW": [0.67, 0.9, 1.14]}, "log10_rate_constant_per_s": {"rev-vdW-DF2": [12.0, 12.6, 13.0], "r²SCAN+rVV10": [11.8, 12.5, 12.9], "optB88-vdW": [10.9, 11.7, 12.3], "range": [1.1, 0.9, 0.7]}, "unbound_at_this_structure_or_too_weakly_bound_for_a_rate_in": ["RPBE"]}, "in_rev-vdW-DF2": {"bonded": "no bond to the slab", "bonds_to_the_slab_Å": "none, and the nearest contact is 3.19 Å", "own_bonds_Å": {"C1–H2": 1.1, "C1–H3": 1.1, "C1–H4": 1.1, "C1–Si5": 1.85, "Si5–Cl6": 2.05, "Si5–Cl7": 2.06, "Si5–Cl8": 2.06}, "bader_charge_e": -0.03, "bader_charges_e": {"C1": -0.76, "H2": 0.04, "H3": 0.04, "H4": 0.04, "Si5": 2.82, "Cl6": -0.73, "Cl7": -0.75, "Cl8": -0.74}, "work_function_eV": {"clean": 4.63, "with_it": 4.65}, "largest_move_of_a_slab_atom_Å": 0.06, "wavenumbers_cm-1": "9 15 23 38 42 48 151 153 165 209 213 219 422 533 554 735 790 794 1242 1384 1391 2939 3016 3033", "structure_Å": "C1 0.00 0.00 3.05; H2 0.99 0.18 3.48; H3 0.10 -0.08 1.95; H4 -0.66 0.85 3.28; Si5 -0.71 -1.56 3.73; Cl6 -0.88 -1.46 5.77; Cl7 -2.58 -1.94 2.96; Cl8 0.50 -3.17 3.28"}, "run_times": ["a search for a fragment's poses with the learned potential PET-MAD (92 atoms): 699 s on 16 vCPUs (AMD EPYC).", "relaxations with a learned potential, and not DFT (92 atoms): 28 s on one shared H100.", "rev-vdW-DF2 relaxation of a slab, 6 runs (84 to 92 atoms): 26 to 347 s each on 16 vCPUs (AMD EPYC).", "rev-vdW-DF2 single point on a slab, with a search for lower electronic states, 3 runs (84 to 92 atoms): 15 to 349 s each on 16 vCPUs (AMD EPYC).", "r²SCAN+rVV10 single point on a slab, with a search for lower electronic states, 2 runs (84 to 92 atoms): 90 to 218 s each on 16 vCPUs (AMD EPYC).", "optB88-vdW single point on a slab, with a search for lower electronic states, 2 runs (84 to 92 atoms): 30 to 68 s each on 16 vCPUs (AMD EPYC).", "RPBE single point on a slab, with a search for lower electronic states, 2 runs (84 to 92 atoms): 39 to 46 s each on 16 vCPUs (AMD EPYC, Intel Xeon).", "rev-vdW-DF2 force constants of an adsorbate by finite differences in the DFT code, 2 runs (92 atoms): 488 to 584 s each on 16 vCPUs (AMD EPYC)."]}